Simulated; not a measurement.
{"formula": "GaTiF5", "space_group": "C2/c", "property": "lattice thermal conductivity", "of": {"temperature_K": 300}, "method": {"name": "harmonic phonons by finite displacements in r²SCAN+U", "program": "Our DFT code for the forces and phonopy 4.13 for the interpolation, with our own scripts for the force constants and sums", "known_error": "In our tests of r²SCAN, 11 of 136 crystals with a measured structure had an imaginary mode, and in 7 crystals whose lowest mode was at 20i to 73i cm⁻¹, VASP's lay within 9 cm⁻¹ of it."}, "notes": ["The remaining notes are on the crystal's structure and ground state.", "In our tests on five chlorides and bromides, the gap in r²SCAN with a U was up to 1.5 eV too narrow. We have tested no fluoride, whose gap may be several eV too narrow."], "caution": "Some of these results are doubtful; see the notes after them.", "structure": {"cell": {"a": 7.821, "b": 7.557, "c": 7.439, "beta": 98.62}, "sites": [["Ga", "4e", 0, 0.4596, 0.25], ["Ti", "4a", 0, 0, 0], ["F", "4e", 0, 0.9194, 0.25], ["F", "8f", 0.0673, 0.2244, 0.0878], ["F", "8f", 0.2276, 0.063, 0.514]], "relaxed_in": "r²SCAN+U (U = 1.4 eV on Ti)", "starting_structure": "a calculated one from the Alexandria database"}, "values": {"conductivity_W_per_m_K": null}, "ground_state": {"method": "r²SCAN+U", "program": "our DFT code", "energy_above_hull_meV_per_atom": 169, "magnetic_order": "none"}, "notes_on_the_results": {"notes": ["No conductivity was calculated, since the Boltzmann equation needs every phonon to be real.", "There are imaginary modes at 3 of the 6 wavevectors that were calculated. The lowest calculated mode is 49i cm⁻¹ at Γ. It has 95% of its kinetic energy on F. F moves furthest. So the crystal would distort at 0 K, unless zero-point motion prevents it. Heat can make such a structure stable, which harmonic phonons can't show.", "The remaining notes are on the crystal's structure and ground state.", "The crystal's relaxation moved far from the starting structure."]}, "run_times": {"this_property": ["Our DFT code, r²SCAN+U single point (14 atoms, 128 k-points): 17 s on 4 vCPUs (AMD EPYC).", "Our DFT code, r²SCAN+U single point, 107 runs: from 7 s (14 atoms, 128 k-points) to 29 s (28 atoms, 64 k-points) on 16 vCPUs, summing to 33 min.", "Our DFT code, r²SCAN+U DFPT permittivity and Born charges with their ground state (14 atoms, 75 k-points, further k-points of its own for the field's response): 59 s on 16 vCPUs (AMD EPYC).", "phonopy, phonon spectrum and thermal properties from given force constants (14 atoms): 4 s on 4 vCPUs (AMD EPYC).", "phonopy, phonon density of states from given force constants (14 atoms): 2 s on 4 vCPUs (AMD EPYC).", "Together these used 9.0 vCPU-hours."]}}